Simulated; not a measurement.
{"series": "Single impacts of F on bare Ru(0001), along the normal, aimed at point 1 of an evenly scattered sequence", "what_changes": "the impact's energy", "about": "These values are gathered from the members' own records, and the series may have further members that aren't given here. A pair of members is compared in the methods that have both. The methods disagree on it if two put it in opposite orders, each by more than any stated margin, and it's otherwise too close to tell if one is within that margin. Signs are counted likewise. A percentage is null where the mean size is within the margin. Agreement between methods doesn't show that they're right.", "quantities": [{"quantity": "the projectile's greatest depth beneath the host's highest atom, in Å", "methods_and_checks": ["Each value is from one trajectory of a neutral atom into a slab at rest, by Born–Oppenheimer dynamics in VASP in the functional that is named. It hasn't been checked against measurements."], "members": [{"member": "5 eV", "note": "Its own record lists a doubt.", "r²SCAN": -1.16}, {"member": "25 eV", "r²SCAN": -0.79}]}, {"quantity": "the greatest kinetic energy of any of the slab's atoms, in eV", "methods_and_checks": ["Each value is from one trajectory of a neutral atom into a slab at rest, by Born–Oppenheimer dynamics in VASP in the functional that is named. It hasn't been checked against measurements."], "members": [{"member": "5 eV", "note": "Its own record lists a doubt.", "r²SCAN": 2.52}, {"member": "25 eV", "r²SCAN": 7.63}]}, {"quantity": "the potential energy at the step with the greatest force on the projectile, in eV", "methods_and_checks": ["Single points in VASP on structures from one r²SCAN trajectory for each member, counted from the slab at rest and the projectile far away. All the methods share those structures, and what an impact leaves is partly chance, so their agreement doesn't make a jump between members a trend. No such energy has been checked against a measurement."], "members": [{"member": "5 eV", "note": "Its own record lists a doubt.", "r²SCAN": 2.6, "r²SCAN+rVV10": 2.49, "PBEsol": 2.03, "RPBE": 3.25}, {"member": "25 eV", "r²SCAN": 13.91, "r²SCAN+rVV10": 13.78, "PBEsol": 13.11, "RPBE": 14.62}], "agreement": {"margin": 0.2, "all methods": {"on_each_member's_sign": {"agree": 2, "disagree": 0}, "on_each_pair's_order": {"agree": 1, "disagree": 0}}, "r²SCAN+rVV10 against r²SCAN": {"on_each_member's_sign": {"agree": 2, "disagree": 0}, "on_each_pair's_order": {"agree": 1, "disagree": 0}, "mean_difference": -0.12, "mean_absolute_difference_as_percent_of_the_mean_size": 1.5, "mean_absolute_difference_in_changes_between_members_as_percent_of_their_mean_size": 0.2}, "PBEsol against r²SCAN": {"on_each_member's_sign": {"agree": 2, "disagree": 0}, "on_each_pair's_order": {"agree": 1, "disagree": 0}, "mean_difference": -0.685, "mean_absolute_difference_as_percent_of_the_mean_size": 8.3, "mean_absolute_difference_in_changes_between_members_as_percent_of_their_mean_size": 2.0}, "RPBE against r²SCAN": {"on_each_member's_sign": {"agree": 2, "disagree": 0}, "on_each_pair's_order": {"agree": 1, "disagree": 0}, "mean_difference": 0.68, "mean_absolute_difference_as_percent_of_the_mean_size": 8.2, "mean_absolute_difference_in_changes_between_members_as_percent_of_their_mean_size": 0.5}}}]}